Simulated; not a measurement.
{"formula": "Ag2VO2(AsO4)", "space_group": "P-1", "property": "point defect", "of": {"defect": "interstitial As"}, "method": {"name": "r²SCAN supercell at one k-point, searched from several starting structures in PBEsol, corrected for its size, and set against HSE06's band edges", "program": "VASP 6.6.1, with our DFT code for the band edges and the permittivity, and pydefect 0.10.1 for the correction"}, "notes": ["Each charge's spin was chosen at a k-point that splits degenerate levels, and in PBEsol unless another came close there, so a higher one may be the true one. Only its likeliest places were calculated, so a lower one may have been missed. Only the nearest neighbours are listed, so longer bonds may be left out. In such a compound of V, HSE06's gap may be too wide as well as too narrow, and the levels' depths err with it. The edges' error also passes into the formation energies of charged states, and of those with a shallow or localised carrier.", "The remaining notes are on the crystal's structure and ground state.", "r²SCAN puts Cu's and Ag's filled d levels too high, so such a compound's gap is typically 0.8 to 1.5 eV too narrow, and can close."], "caution": "The crystal's structure or ground state is in some doubt; see the notes after the results.", "values": {"host_band_gap_eV": 2.91, "stable_charges": [3, 2, 1, -1], "further_charges_may_be_stable": true, "transition_levels": [{"charges": "+3/+2", "above_valence_band_eV": 1.11, "below_conduction_band_eV": 1.79}, {"charges": "+2/+1", "above_valence_band_eV": 1.74, "below_conduction_band_eV": 1.17}, {"charges": "+1/-1", "above_valence_band_eV": 2.33, "below_conduction_band_eV": 0.58}], "formation_energy_with_fermi_level_at_valence_band_top_eV": {"+3": -2.25, "+2": -1.14, "+1": 0.6, "0": 3.14, "-1": 5.26}, "formation_energy_with_fermi_level_in_mid_gap_eV": 1.77, "growth_for_these_energies": {"favours_the_defect": "most", "chemical_potentials_from_elements_at_0_K_eV": {"As": -1.56}, "in_equilibrium_with": ["elemental Ag", "solid AgAsO₃ from the Materials Project", "solid Ag₃AsO₄ (structure by analogy)"]}, "opposite_growth": {"chemical_potentials_from_elements_at_0_K_eV": {"As": -1.62}, "in_equilibrium_with": ["O₂ gas at 1000 K and 1 bar", "solid AgAsO₃ from the Materials Project", "solid Ag₃AsO₄ (structure by analogy)"], "adds_to_formation_energy_eV": 0.06}, "unpaired_electrons": {"+3": 0, "+2": 1, "+1": 2, "-1": 0}, "capture_of_a_carrier": {"charge_before": 1, "captures": "hole", "zero_phonon_line_eV": 1.74, "relaxation_energy_eV": 0.86, "mean_phonon_energy_meV": null, "huang_rhys_factor": null, "classical_barrier_to_nonradiative_capture_eV": null, "emission_peak_if_radiative_eV": 0.88, "emission_width_at_300_K_eV": null}}, "structure": {"cell": {"a": 6.424, "b": 6.376, "c": 7.098, "alpha": 92.69, "beta": 115.85, "gamma": 89.47}, "sites": [["Ag", "2i", 0.1098, 0.3851, 0.2106], ["Ag", "2i", 0.3136, 0.5956, 0.6514], ["V", "2i", 0.1196, 0.08, 0.7296], ["As", "2i", 0.3461, 0.8504, 0.1906], ["O", "2i", 0.0022, 0.7952, 0.4999], ["O", "2i", 0.1653, 0.9966, 0.2579], ["O", "2i", 0.2103, 0.2685, 0.9083], ["O", "2i", 0.2259, 0.8114, 0.926], ["O", "2i", 0.3963, 0.6191, 0.3075], ["O", "2i", 0.4075, 0.0053, 0.7201]], "relaxed_in": "r²SCAN", "starting_structure": "a calculated one from the Materials Project"}, "ground_state": {"method": "r²SCAN", "program": "our DFT code", "energy_above_hull_meV_per_atom": 1, "magnetic_order": "none"}, "notes_on_the_results": {"notes": ["Charges from +3 to −1 were calculated, in a supercell of 100 atoms whose images lie 9.8 Å apart. There, at one mean-value k-point, away from Γ, VASP relaxed a range of defect structures with PBEsol, and then, with r²SCAN, the best at each charge that the defect held. A relaxation stops, often at its first step in the second functional, once it is predicted to gain under 4 meV more in the first or 8 meV in the second, and that gain is counted. One that runs out of steps may have up to 50 meV left. The size correction (after Kumagai and Oba) uses a static permittivity of 9 to 27 by axis.", "Aligned by the mean electrostatic potential, HSE06's valence-band top lies 0.77 eV below r²SCAN's, and its conduction-band bottom 0.49 eV above r²SCAN's, whose gap is 1.65 eV with the supercell's settings. Unless it is said below, a deep level stays put while those edges move, so its depth changes by that edge's shift.", "The level (+1/−1) takes more than one electron at once (negative U), and there the charge 0 lies 0.22 eV higher.", "At a charge of +3, it has 3 O at 1.73 to 1.88 Å, and one Ag atom has moved 1.1 Å away from it. At a charge of +2, with one unpaired electron and 74% of the atoms' spin on one V, it has 3 O at 1.70 to 1.90 Å, and one Ag atom has moved 1.1 Å away from it. At a charge of +1, with two unpaired electrons and 48% of the atoms' spin on one V, it has 2 O at 1.75 to 1.90 Å, and 2 O atoms have moved 0.6 to 0.7 Å off their sites. At a charge of −1, it has 1 O at 1.81 Å, and one Ag atom has moved 0.9 Å towards it.", "From its element at 0 K, whatever else that would form, it costs 1.56 eV less.", "At a charge of +1 the defect can capture a hole from the valence-band top, which frees 1.74 eV. The atoms then move, and give 0.86 eV to phonons, so the emission peaks at 0.88 eV. Of that relaxation, 0.25 eV is the correction for the cell's size, mostly for the ions' polarisation beyond it. The motion and its forces are only those within the cell. By the forces that set off that motion, the phonons' mean energy is 34 meV, and so the Huang–Rhys factor is 25. That makes the band 0.40 eV wide at half its height in the cold, and 0.53 eV at 300 K. The two states' parabolas cross 0.23 eV up, which is the classical barrier to capture without light. The atoms can also come to rest in another structure, as the check of that charge shows, and the energy that they give to phonons includes the further fall from there. Any error in HSE06's gap passes into these energies. One pair of parabolas doesn't describe a move with two such ends, so the phonons' energy, the Huang–Rhys factor, the width and the barrier can't be trusted. The hole is taken from its band's edge, though by this method it first traps itself in this crystal, by 0.36 eV, which would lower the zero-phonon line by as much. In our tests in GaN, this method's emission peaks were 0.15 to 0.9 eV too low.", "The search stops at a charge of +3, though the defect has more electrons to lose. So a level may be missing, and the formation energy too high where the Fermi level is low. Its structures include those of a second search, for the crystal's doping limits, which chooses its own starting structures and charges. That search found the best at a charge of +2. Each of those new best structures, as PBEsol had it, was also relaxed at the charges beside its own, which gave no clearly lower state in which the defect holds its charge. Such a structure was kept in place of the first search's only if r²SCAN put it over 0.05 eV lower, both with and without the size correction and the band edges' moves. As a check on the capture, its final charge was relaxed in r²SCAN from the initial charge's structure. It ended in another structure, 0.32 eV above the state that is counted, or 0.37 eV above it with the size correction.", "O₂ is taken as no richer than at 1000 K and 1 bar, and all else is at 0 K. With the Fermi level less than 0.75 eV above the valence-band top its energy is below zero, so it would form until it had pushed the Fermi level back.", "The remaining notes are on the crystal's structure and ground state.", "The crystal's relaxation moved far from the starting structure."], "on_the_method": {"known_error": "This sort of defect wasn't checked systematically, but donors' levels deeper than 0.1 eV were 0.4 eV from measured ones on average, and anion vacancies' 0.6 eV; formation energies were 0.5 eV off for Schottky and Frenkel pairs, nearly all in halides, and a like calculation of neutral oxygen vacancies was 0.8 eV off."}}, "run_times": {"this_property": ["Our DFT code, r²SCAN single point (20 atoms, 36 k-points): 11 s on 4 vCPUs (AMD EPYC).", "Our DFT code, HSE06 single point with band energies (20 atoms, 36 k-points, bands at 8 k-points): 3.4 min on 16 vCPUs (AMD EPYC).", "Our DFT code, r²SCAN single point with band energies (20 atoms, 72 k-points, bands at 4 k-points): 10 s on 16 vCPUs (AMD EPYC).", "Our DFT code, r²SCAN DFPT Γ-point phonons, permittivity and Born charges with their ground state (20 atoms, 72 k-points, further k-points of its own for the field's response): 2.2 min on 16 vCPUs (AMD EPYC).", "Our DFT code, r²SCAN DFPT Γ-point phonons with their ground state (20 atoms, 240 k-points): 4.2 min on 16 vCPUs (AMD EPYC).", "pydefect, finite-size charge corrections, 33 runs: 2 to 4 s each on 4 vCPUs, summing to 90 s.", "A calculation may also rest on runs that weren't added for it.", "Its runs, timed or not, include those on the perfect crystal, and any on an element, but not those behind its hull of competing phases."]}}